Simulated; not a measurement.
{"formula": "ZrMn2C2", "space_group": "P-3m1", "property": "orbital make-up of the electronic states", "method": {"name": "r²SCAN, with Löwdin's projections of the states", "program": "our DFT code", "known_error": "In our tests on 61 crystals, our DFT code and VASP agreed within 0.05 eV on a centre and 1 point on a share nine times in ten, but another choice of orbitals often changes a share by 10 to 60% of itself, and typically moves a centre by 0.1 eV, or by 0.3 for an early metal's d and 0.7 for a metal's p."}, "notes": ["Our DFT code projects the states on free atoms' orbitals, made orthogonal by Löwdin's method, and our own script averages over energy, so counts and shares are approximate.", "A shell's centre is the mean energy of the middle 80% of its filled states, over all its element's atoms, and its marks are the means around their 10% and 90% points. Its count includes its share of the bonds, so a formally empty shell has one too.", "Energies are from the Fermi level, and states are counted down to −12 eV, or −17 for Zr 4d and C 2p. A shell may have gaps between its marks, so its centre is a mean and needn't be a level. Weight in a distant band can pull a mark far out, and the centre too.", "Densities of states are of both spins, and are converged to about 5%, except beside narrow peaks and in dips. Those at the Fermi level are averaged over about 0.1 eV, so beside a steep edge they take in its tail.", "The rest of the states lies in shells that aren't named, such as most elements' outer s, or in no orbital, as between the atoms. Most metals' empty p shells aren't projected on, so their neighbours' counts and shares take in part of that weight.", "The remaining notes are on the crystal's structure and ground state.", "r²SCAN can give a metal moments that are too large, or that the real one lacks, and can choose the wrong order."], "structure": {"cell": {"a": 3.306, "c": 5.747}, "sites": [["Zr", "1a", 0, 0, 0], ["Mn", "2d", "1/3", "2/3", 0.3664], ["C", "2d", "1/3", "2/3", 0.7324]], "relaxed_in": "r²SCAN", "starting_structure": "a calculated one, made by putting other elements into a structure from the Materials Project or the Crystallography Open Database and relaxing it with the learned potential PET-OMat"}, "values": {"filled_shells": {"Zr 4d": {"electrons_per_atom": 3.0, "centre_eV": -3.43, "lower_mark_eV": null, "upper_mark_eV": -0.9}, "Mn 3d": {"electrons_per_atom": 5.7, "centre_eV": -2.71, "lower_mark_eV": -5.5, "upper_mark_eV": -0.8}, "C 2p": {"electrons_per_atom": 3.4, "centre_eV": -4.54, "lower_mark_eV": -6.1, "upper_mark_eV": -2.9}}, "states_at_the_fermi_level_per_eV_per_atom": 0.37, "mean_states_per_eV_per_atom_in_ranges_from_the_fermi_level": {"−1.5 to 0 eV": 0.59, "−0.3 to 0 eV": 0.37, "0 to 0.3 eV": 0.38, "0 to 1.5 eV": 0.65}, "shares_at_the_fermi_level_percent": {"Mn 3d": 67, "Zr 4d": 15, "C 2p": 13, "the rest": 6}, "states_at_the_fermi_level_per_eV_per_atom_of_its_element": {"Zr 4d": 0.27, "Mn 3d": 0.62, "C 2p": 0.12}}, "ground_state": {"method": "r²SCAN", "program": "our DFT code", "energy_above_hull_meV_per_atom": 80, "magnetic_order": "antiferromagnetic"}, "notes_on_the_results": {"notes": ["Part of Zr 4d lies far down, among the s bands, which pull its lower mark down to −9.1 eV, so that isn't given as a value.", "Within 1.5 eV of the Fermi level the density of states, per eV and atom and averaged over about 0.1 eV, is highest (1.39) at the lower end of that range. Within 1.5 eV of the Fermi level it is lowest (0.36) at −0.15 eV."]}, "run_times": {"this_property": ["Our DFT code, r²SCAN single point with density of states (10 atoms, 432 k-points, 3,174-point k-mesh for the density of states, spin-polarised): 18 s on 16 vCPUs (AMD EPYC)."]}}